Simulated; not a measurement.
{"formula": "Cs3NdAc2Te6", "space_group": "C2/m", "property": "band gap", "method": {"name": "HSE06, without phonons or spin–orbit coupling, but for the values that name the coupling", "program": "our DFT code", "known_error": "In our tests on six semiconductors with 4f electrons in the core, HSE06's gap was narrower than the measured one, mostly an edge of absorption, by 0.35 eV on average and by up to 0.6."}, "notes": ["HSE06's band edges were sought on its k-mesh, at points where the ground state's bands lie at or near their edges, and where its own levels pointed to a narrower gap. So a place that symmetry doesn't fix is usually taken from those bands, and is only rough.", "Real 4f levels can lie within the gap, and absorb light below it.", "Coordinates of k are in the reciprocal axes of the conventional cell.", "The remaining notes are on the crystal's structure and ground state.", "Nd is calculated as trivalent, with its 4f electrons held in the core, so their moment and levels are left out. Its PAW file is pslibrary's, regenerated with an added f projector that was set by agreement with VASP.", "The ground state's values with spin–orbit coupling are our DFT code's without it, plus the changes that VASP finds in r²SCAN, since our DFT code can't add it with our PAW files that hold 4f electrons in the core."], "caution": "The crystal's structure or ground state is in some doubt; see the notes after the results.", "values": {"band_gap_eV": 2.31, "gap_type": "indirect", "valence_top_at": "Γ", "conduction_bottom_at": "zone-boundary point k = (0, 1, 0)", "least_direct_gap_eV": 2.65, "least_direct_gap_at": "near k = (0.5, 0.34, −0.45)", "band_gap_with_spin_orbit_eV": 2.02, "least_direct_gap_with_spin_orbit_eV": 2.47}, "structure": {"cell": {"a": 8.294, "b": 14.364, "c": 9.303, "beta": 107.3}, "sites": [["Cs", "2a", 0, 0, 0], ["Cs", "4g", 0, 0.3303, 0], ["Nd", "2d", 0, 0.5, 0.5], ["Ac", "4h", 0, 0.1663, 0.5], ["Te", "4i", 0.2459, 0, 0.7031], ["Te", "8j", 0.2282, 0.3389, 0.7016]], "relaxed_in": "r²SCAN+rVV10", "starting_structure": "a calculated one from the Alexandria database"}, "ground_state": {"method": "r²SCAN+rVV10", "program": "our DFT code", "energy_above_hull_meV_per_atom": 4, "band_gap_eV": 1.93, "band_gap_with_spin_orbit_eV": 1.64, "magnetic_order_without_4f_moments": "none"}, "notes_on_the_results": {"notes": ["The gap with spin–orbit coupling is HSE06's, less the 0.29 eV that the coupling takes from the gap in VASP's r²SCAN on this structure. That is only an estimate, and may be too wide, since VASP's band edges weren't searched for. The least direct gap with it is estimated in the same way. The coupling can't be added in our DFT code, since our PAW files with 4f electrons in the core are only scalar-relativistic.", "The remaining notes are on the crystal's structure and ground state.", "The ground state's band edges weren't searched for again with spin–orbit coupling, so its gap with that may be too wide."]}, "run_times": {"this_property": ["Our DFT code, HSE06 single point with band energies (12 atoms, 18 k-points, bands at 6 k-points): 5.3 min on 32 vCPUs (Intel Xeon)."]}}